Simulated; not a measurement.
{"step": "Ir(CH2CHCHCH2)(Cp)* + O* → Ir(CH2CHCCH2)(Cp)* + OH*", "covered_by": "O*, 12 in the cell, or 7.4 a nm²", "abbreviations": {"Cp": "cyclopentadienyl, C5H5"}, "face": "Ir(111)", "about": "Part of a network of reactions for the thermal atomic layer deposition of Ir on itself. The slab was cut from the crystal at rev-vdW-DF2's lattice (a = 3.859 Å), and is 11.1 Å thick, with its lowest 67% of atoms held. In rev-vdW-DF2's tests of this slab with Cl, CO and an adatom, a finer k-mesh than the energies' moved an energy of adsorption by up to 0.02 eV (1.0%), a wider cell (where the site was the same) by 0.05 eV (2.3%), and more held layers by 0.06 eV (2.9%), where the percentages are of those energies' mean size.", "method": "Plane-wave PAW DFT in our DFT code. rev-vdW-DF2 made the structures and vibrations, from starts that learned potentials proposed, and r²SCAN+rVV10, optB88-vdW and RPBE are single points on those structures. optB88-vdW is close kin to rev-vdW-DF2, so their agreement shows little. RPBE has no dispersion, so it binds large fragments too weakly, to the slab and to each other. A star marks what is adsorbed. Energies are electronic, with no zero-point energy unless they say so. PET-MAD ran with D3 dispersion. The slab is Ir150, with its lowest 100 atoms held, in a cell of 1.61 nm² by 32.5 Å, with a dipole correction. Its k-mesh is 2×2 shifted for structures and 3×3 shifted for energies, which are extrapolated from a Gaussian smearing of 0.2 eV. Each energy had a search for lower electronic states. rev-vdW-DF2's also tested for a magnet, and the other methods have spin only where it found one. In a bond or a structure the slab's atoms are marked (s) and the layer's (l), and z is from the slab's highest atom under the layer alone. Atoms count as bonded within 1.22 times the sum of their covalent radii plus 0.1 Å, and hollows of different stacking aren't told apart. Wavenumbers are with the slab held still, so by the reduced mass the stretch of a bond to one of its atoms is too low, by up to about half where that atom is much the lighter. The layer is held still too, so the stretch of a heavy atom's bond to one of its light atoms can be several times too low. The layer's copies are spectators, and whatever the equation names is added to them. Every structure has that same count, which stay whole on the slab but are arranged anew, and its energy is taken against the layer alone, as its own search arranged it, which needn't be the lowest way. What is added can squeeze the spectators into the rest of a small cell, which can cost more than on a wide face at this coverage. Only a metal atom that is added, bare or in a complex, may bond to spectators, and not if one of its ligands is their like. Any other bond to one counts as another species, and so as another step. Whether such a layer would form, or last at a process's temperature, isn't tested here. Each reactant and product is at its lowest found, in a cell of its own with the whole layer. But Ir(CH2CHCHCH2)(Cp)* was sought by landing the free molecule, so a lower form may lie behind a barrier. A path may pass through such a form, and the values still count from the given one.", "the_layer_alone_in_rev-vdW-DF2": {"copies_by_their_bonds": {"O to 3 Ir": 12}}, "search": "The learned potential PET-MAD began 18 scans and 40 guesses with the bonds half made, tried tops in 112 further arrangements of the spectators, and refined the lowest. DFT tried 3 of its lowest paths, and a lower one may exist. Moves between sites, of the spectators too, are taken to be faster than the step.", "known_errors": ["Against 15 barriers of small molecules on Ru, Rh, Ir and NiAl, derived from measurements (three are those of functionals that match molecular beams, one of them RPBE), the mean absolute error was 0.41 eV (46% of the mean size) in rev-vdW-DF2, 0.50 (55%) in r²SCAN+rVV10, 0.35 (39%) in optB88-vdW and 0.16 (18%) in RPBE. On average rev-vdW-DF2 put the 7 from the gas 0.56 eV (77%) too low, the 5 splittings on the surface 0.29 eV (31%) too low and the 3 recombinations 0.28 eV (22%) too high. In rev-vdW-DF2, 29 differences between them of over 0.2 eV (0.87 on average) were 58% off, and 86% had the right sign. So rev-vdW-DF2 missed our pass mark (0.2 eV and 25%, with differences under 50% off and 85% right in sign). RPBE met it. Trends between faces are barely tested. No measured case had a halogen, a precursor or a large ligand, or was on Mo or a silicide.", "In all 26 whole reactions that were checked against tabulated enthalpies (of metal halides, carbonyls and RuO₄), all four methods put the way from the gaseous precursor to the film too far uphill, by a mean 1.6 to 1.9 eV a molecule (47% to 57% of the mean size). Their spread doesn't show this error, and how it's shared among the steps is unknown.", "That check is of clean faces. Among spectators only two values were checked, water's binding among O on Ru and CO's barrier to burning among O on Rh (with 0.44 of a layer, against the measured 0.5), and the mean absolute error was 0.18 eV (20% of the mean size) in rev-vdW-DF2, 0.33 (37%) in r²SCAN+rVV10, 0.18 (21%) in optB88-vdW and 0.27 (30%) in RPBE. These are too few for a pass.", "A lower arrangement may exist. A fragment that is no step's reactant has seldom had such a start.", "Of 161 random states and tops on covered faces, a search twice as long from another seed found one lower by over 0.1 eV for 29 (18%), by 1.12 eV at most, and only a higher one for 25. It found one for 1 of the 2 that had none.", "In 14 random cases with no spin in the narrower cells, VASP's r²SCAN+rVV10 gave the saddles' heights over their two ends within 0.008 eV of this program's on average (1.0% of their mean size), and 0.04 eV at worst."], "outcome": "The top is a saddle that was converged on DFT's forces, with a negative curvature along its mode. DFT relaxations from its two sides gave the structures before and after it. Those could stop at 0.05 eV/Å, so either may be a shelf and no true minimum.", "top_above_the_reactants_eV": {"covered": {"rev-vdW-DF2": 1.57, "r²SCAN+rVV10": 1.67, "optB88-vdW": 1.63, "RPBE": 1.76, "range": "0.19 eV, 11% of their mean size (0.10 eV without RPBE)"}, "clean": {"rev-vdW-DF2": 0.49, "r²SCAN+rVV10": 0.53, "optB88-vdW": 0.51, "RPBE": 0.6}}, "rise_of_the_top_from_the_clean_face_eV": {"rev-vdW-DF2": 1.66, "r²SCAN+rVV10": 1.68, "optB88-vdW": 1.68, "RPBE": 1.98, "range": "0.32 eV, 18% of their mean size (0.02 eV without RPBE)", "signs": "agree"}, "rates": {"about": "By transition-state theory, at kT/h over the highest in free energy of the top and the two sides, with no tunnelling, diffusion or count of equivalent paths. Where two fragments meet, a constant is per site, and is to be multiplied by both coverages. The adsorbate's atoms vibrate harmonically on a rigid slab, with imaginary modes and those under 50 cm⁻¹ raised to that, which understates the entropy of what is loosely bound. They leave out the layer's own vibrations and the entropy of its arrangements. The products apart have no energy here, so no rise to them is counted.", "°C": [200, 300, 400], "forward": {"rev-vdW-DF2_zero_point_change_to_the_top_eV": -0.19, "rev-vdW-DF2_prefactor_over_the_top_at_300_°C_per_s": "3.3e+13", "log10_rate_constant_per_s": {"rev-vdW-DF2": [-1.3, 1.4, 3.3], "r²SCAN+rVV10": [-2.3, 0.5, 2.6], "optB88-vdW": [-2.0, 0.8, 2.8], "RPBE": [-3.4, -0.3, 1.8], "range": [2.1, 1.7, 1.5], "range_without_RPBE": [1.0, 0.9, 0.7]}}}, "in_rev-vdW-DF2": {"apart": {"Ir(CH2CHCHCH2)(Cp)*": "C to 1 Ir", "O*": "O to 3 Ir"}, "along_the_path": {"before": {"eV_against_the_top_on_the_structures_mesh": -0.36, "parting_C5–H6_Å": 1.22, "forming_H6–O22_Å": 2.23, "bonded": "C to 1 Ir (×2); O to 3 Ir"}, "top": {"eV_against_the_top_on_the_structures_mesh": 0.0, "parting_C5–H6_Å": 1.38, "forming_H6–O22_Å": 1.45, "bonded": "C to 1 Ir (×2); O to 2 Ir"}, "after": {"eV_against_the_top_on_the_structures_mesh": -0.83, "parting_C5–H6_Å": 3.02, "forming_H6–O22_Å": 1.02, "bonded": "C to 1 Ir (×2); O to 2 Ir"}}, "at_the_top": {"bonds_to_the_slab_Å": {"C5–Ir(s)": [2.18], "C9–Ir(s)": [2.16], "O22–Ir(s)": [2.04, 2.04]}, "own_bonds_Å": {"Ir1–C2": 2.13, "Ir1–C5": 2.08, "C2–C5": 1.46, "Ir1–H6": 1.92, "C5–H6": 1.38, "Ir1–C7": 2.2, "C5–C7": 1.47, "C7–C9": 1.48, "Ir1–C12": 2.25, "Ir1–C14": 2.19, "C12–C14": 1.43, "Ir1–C16": 2.19, "C14–C16": 1.45, "Ir1–C18": 2.22, "C16–C18": 1.43, "Ir1–C20": 2.22, "C12–C20": 1.43, "C18–C20": 1.44}, "bader_charge_e": -0.38, "bader_charges_e": {"Ir1": 0.56, "C2": -0.14, "C5": -0.29, "C7": -0.1, "C9": -0.11, "C12": -0.09, "C14": -0.08, "C16": -0.09, "C18": -0.09, "C20": -0.07, "O22": -0.78}, "work_function_eV": {"the_layer_alone": 6.26, "with_it": 4.9}, "wavenumbers_cm-1": "911i 22 29 36 61 70 80 131 184 220 257 308 326 328 356 373 390 415 454 520 530 556 563 586 728 759 791 800 804 807 835 857 879 883 892 935 978 992 1006 1012 1038 1041 1048 1095 1106 1123 1146 1201 1240 1320 1322 1335 1386 1404 1408 1417 2967 2991 2997 3027 3073 3137 3145 3154 3158 3166", "to_the_nearest_spectators_Å": ["H11–O(l) 2.34", "H10–O(l) 2.49", "H3–O(l) 2.75"], "structure_Å": "Ir1 0.00 0.00 3.93; C2 0.64 -1.77 2.94; H3 -0.15 -2.49 2.69; H4 1.54 -2.22 3.36; C5 0.77 -0.58 2.09; H6 -0.46 0.05 2.06; C7 1.73 0.39 2.63; H8 2.66 -0.02 3.05; C9 1.81 1.78 2.10; H10 2.69 2.31 2.47; H11 0.91 2.37 2.30; C12 -0.66 1.82 5.09; H13 -0.55 2.83 4.72; C14 0.33 1.06 5.81; H15 1.31 1.42 6.11; C16 -0.21 -0.25 6.09; H17 0.29 -1.04 6.64; C18 -1.52 -0.31 5.52; H19 -2.19 -1.17 5.53; C20 -1.77 0.95 4.87; H21 -2.65 1.19 4.27; O22 -1.65 0.70 1.55; Ir(s) 0.54 -0.58 -0.08; Ir(s) 1.88 1.81 -0.06; Ir(s) -2.16 -0.50 -0.01; Ir(s) -0.88 1.72 -0.03; O(l) -0.85 3.40 1.14; O(l) 4.52 3.45 1.24; O(l) -2.18 -3.64 1.24"}}, "notes": ["Some of the clean face's values are from a cell of another width.", "The clean face's top is no saddle."], "run_times": ["a search for a fragment's layers with the learned potential PET-MAD (179 atoms): 2,130 s on 16 vCPUs (AMD EPYC).", "anneals by molecular dynamics, and relaxations with a learned potential, and not DFT (162 atoms): 146 s on one shared H100.", "relaxations with a learned potential, and not DFT (162 atoms): 1 s on one shared H100.", "rev-vdW-DF2 relaxation of a slab in our DFT code, 4 runs (162 atoms): 179 to 242 s each on 16 vCPUs (AMD EPYC).", "a run of our DFT code that needed more memory, 3 runs (162 to 184 atoms): 199 to 313 s each on 16 vCPUs (AMD EPYC).", "rev-vdW-DF2 single point on a slab in our DFT code, with a search for lower electronic states, 2 runs (162 atoms): 723 to 805 s each on 32 vCPUs (AMD EPYC, Intel Xeon).", "a search for a fragment's poses with the learned potential PET-MAD (171 atoms): 1,483 s on 16 vCPUs (Intel Xeon).", "a search for a step's saddles with the learned potential PET-MAD, 2 runs (172 to 184 atoms): 3,963 to 6,169 s each on 16 vCPUs (AMD EPYC, Intel Xeon).", "a search for a fragment's poses among spectators with the learned potential PET-MAD (183 atoms): 554 s on 16 vCPUs (Intel Xeon).", "rev-vdW-DF2 search for a saddle and its ends in our DFT code, with the learned potential PET-MAD choosing the steps (184 atoms): 7,132 s on 16 vCPUs (AMD EPYC).", "r²SCAN+rVV10 single point on a slab in our DFT code, with a search for lower electronic states, 2 runs (162 to 184 atoms): 962 to 968 s each on 16 vCPUs (AMD EPYC).", "optB88-vdW single point on a slab in our DFT code, with a search for lower electronic states, 2 runs (162 to 184 atoms): 267 to 1,270 s each on 16 vCPUs (AMD EPYC, Intel Xeon).", "RPBE single point on a slab in our DFT code, with a search for lower electronic states, 2 runs (162 to 184 atoms): 201 to 226 s each on 16 vCPUs (AMD EPYC).", "rev-vdW-DF2 single point on a slab in our DFT code, with a search for lower electronic states (162 atoms): 91 s on 16 vCPUs (AMD EPYC).", "a run of our DFT code that needed more memory (184 atoms): 510 s on 32 vCPUs (AMD EPYC).", "rev-vdW-DF2 single point on a slab in our DFT code, with a search for lower electronic states (184 atoms): 1,120 s on 60 vCPUs (AMD EPYC).", "rev-vdW-DF2 force constants of an adsorbate by finite differences in our DFT code, 4 runs (184 atoms): 1,979 to 4,115 s each on 16 vCPUs (AMD EPYC, Intel Xeon)."]}